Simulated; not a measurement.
{"formula": "Pu3MgAu4", "space_group": "Pmmm", "property": "magnetic ground state among collinear orders", "method": {"name": "r²SCAN", "program": "dft", "known_error": "On compounds of Ce, Yb and the actinides in our tests, it told rightly whether a magnet has a net moment or is an antiferromagnet in 29 of 41, and gave moments to 30 of 43 that have no magnetic order."}, "notes": ["The moments are spins alone, and a site's is that within a sphere whose radius is about 0.4 of its atom's shortest bond.", "A label such as Pu1 counts that element's sites, in the structure's order.", "The values with spin–orbit coupling rest on a further run, with no atom moved and the spins started along c. All the others leave it out. A small change in an actinide's spin doesn't show that the coupling matters little.", "A partly filled 5f shell has several states in r²SCAN, and a calculation can end in one that is up to 0.1 eV per atom above the lowest, with another gap and another ranking of the magnetic orders. In our tests, r²SCAN's volumes for metals with moments on plutonium ran from 6% too small to 10% too large. An order of the 5f electrons can distort a crystal far more here than it really does: in our tests it strained a cubic one by 3.5%.", "The moments on plutonium are the spins alone, without the orbital moment, which opposes the spin and is usually as large or larger. The real moments on plutonium, and their order, may be quite different, and in many such metals they vanish. With five 5f electrons plutonium's real moment is about 1 μB at most, and with six it is zero, so a larger spin here doesn't mean a larger real moment.", "The fillings of the 5f orbitals in these states weren't compared, so some of the difference between them may not be a coupling of the spins.", "DFT can miss strong correlation in the 5f bands of plutonium, so the real states at the Fermi level may be quite different.", "r²SCAN can give a metal moments that are too large, or that the real one lacks, and can choose the wrong order."], "caution": "Some of these results are doubtful; see the notes after them.", "structure": {"cell": {"a": 3.151, "b": 3.797, "c": 14.879}, "sites": [["Pu", "1a", 0, 0, 0], ["Pu", "2q", 0, 0, 0.2649], ["Mg", "1c", 0, 0, 0.5], ["Au", "2t", 0.5, 0.5, 0.1317], ["Au", "2t", 0.5, 0.5, 0.399]], "relaxed_in": "r²SCAN", "starting_structure": "a calculated one from the Alexandria database"}, "values": {"magnetic_order": "antiferromagnetic", "kind_of_order_is_decided_in_this_method": true, "net_moment_μB_per_formula_unit": 0.0, "site_moments_μB": {"Pu1": [5.34, -5.34], "Pu2": [5.32, -5.32]}, "with_spin_orbit": {"sizes_of_spin_moments_μB": {"Pu": 5.09}}, "without_it_on_the_same_k_points": {"sizes_of_spin_moments_μB": {"Pu": 5.32}}, "list_of_orders_from_another_structure_or_filling": [{"order": "spins opposed in half of the Pu1–Pu1 pairs at 3.51 Å, all of the Pu1–Pu2 pairs at 3.90 Å and all of the Pu2–Pu2 pairs at 6.95 Å", "energy_meV_per_magnetic_atom": -25}, {"order": "the ground state's order (spins opposed in half of the Pu1–Pu1 pairs at 3.51 Å, all of the Pu1–Pu2 pairs at 3.90 Å and none of the Pu2–Pu2 pairs at 6.95 Å)", "energy_meV_per_magnetic_atom": -25}, {"order": "spins opposed in none of the Pu1–Pu1 pairs at 3.51 Å, all of the Pu1–Pu2 pairs at 3.90 Å and all of the Pu2–Pu2 pairs at 6.95 Å", "energy_meV_per_magnetic_atom": -18.1}, {"order": "parallel spins", "energy_meV_per_magnetic_atom": 0}, {"order": "spins opposed in all of the Pu1–Pu1 pairs at 3.51 Å, none of the Pu1–Pu2 pairs at 3.90 Å and all of the Pu2–Pu2 pairs at 6.95 Å", "energy_meV_per_magnetic_atom": 11.7}]}, "ground_state": {"method": "r²SCAN", "program": "dft", "energy_above_hull_meV_per_atom": 13}, "notes_on_the_results": {"notes": ["By their coarse meshes of k-points, the list's energies can be several meV off.", "The runs in the list of orders had another structure, spin state or filling of the orbitals than the ground state, so their energies don't measure the coupling of its spins.", "The crystal's relaxation began in space group P4/mmm with 8 atoms in the primitive cell, and didn't keep that symmetry.", "Spins are parallel out to 3.15 Å, and opposed in all of the Pu1–Pu1 pairs at 3.80 Å and in all of the Pu2–Pu2 pairs at 3.80 Å.", "This is the lowest state found from 13 collinear starts. The list's distances and energies, per Pu, are from rougher runs with fewer k-points, on the structure to which parallel spins first relaxed. With the two compared states relaxed and with the full k-points, this state lies 29 meV per Pu below parallel spins. The order that is lowest in the list ends 1.3 meV per Pu above this one. The list leaves out further states, from −14.0 up.", "Parallel spins gain 39 meV per Pu by a distortion that changes the crystal's symmetry, to which an opposed order led, and the comparison allows for that. Much of that gain may come from another filling of the f orbitals, and not from the atoms' moves."]}}